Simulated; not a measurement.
{"material": "amorphous Ta₅₆Zr₄₄ oxide", "family": "optical oxide films and glasses", "design": {"base": "Ta", "second": "Zr", "second_percent": 44, "third": null, "third_percent": 0, "fourth": null, "fourth_percent": 0}, "nominal_atomic_percent": {"O": 69.51, "Ta": 17.07, "Zr": 13.41}, "method": "One cell of this glass, which learned potentials quenched from the melt and DFT then relaxed. One cell's values scatter about the glass's. Springs kept the hot anions from pairing. So fast a quench leaves more disorder than a real glass has, and the composition may really crystallise or unmix. VASP then calculated the cells in r²SCAN+rVV10 at one k-point, without spin. A cell counts as relaxed if no force is over 0.15 eV/Å. A learned potential proposes how the ions follow a strain or a field, and directions in which it slides are pinned. That can leave one cell's modulus a fifth too high. The moduli are Voigt's averages, an upper bound. Neighbours are counted within 1.32 times the cation's usual distance to its three nearest anions, and their means are over the cations. The mean bond length averages each kind of bond's median. The formation energy is from the elements' crystals and molecules, whose runs had their own cutoff and k-meshes, with no correction. The electrons' responses are plain r²SCAN's. The spectrum is of independent electrons on a finer mesh, with the empty bands raised by HSE06's shift. Tauc's line is fitted where α is 30,000 to 200,000 per cm, and no gap is given where it ends well below the cells' lowest transitions. The index is at 633 nm, from ε∞ in a finite field, with that spectrum's dispersion.", "check_against_measurements": {"summary": "Against measurements on dense films and bulk glasses of oxides and oxynitrides, this method's mean error, and its root-mean-square error in a change, were: density 1% low and 5% (45 cases); Young's modulus 18% low and 21% (29 cases); index 1% high and 3% (34 cases); dielectric constant κ 3% low and 37% (76 cases); Tauc gap 13% low and 23% (31 cases, and 1 with no value). Over amorphous materials of all sorts, they were 1% high and 2% for 50 bond lengths, and 1% high and 13% for 53 coordination numbers. No formation energy or thermal conductivity was compared.", "properties": {"density": {"bar": "met", "least_change_taken_as_resolved": "12%"}, "Young's modulus": {"bar": "missed, with an error in a change of 21% (23% among films), against a bar of 11% and 64% for predicting no change", "least_change_taken_as_resolved": "26%"}, "refractive index": {"bar": "missed, with an error in a change of 4.1% among films, against a bar of 3.5% and 19% for predicting no change", "least_change_taken_as_resolved": "7%"}, "dielectric constant κ": {"bar": "missed, with an error in a change of 37% (45% among films), against a bar of 15% and 90% for predicting no change", "least_change_taken_as_resolved": "57%"}, "Tauc gap": {"bar": "missed, with an error in a change of 23%, against a bar of 9% and 39% for predicting no change", "least_change_taken_as_resolved": "26%"}, "mean bond length": {"bar": "missed, with an error in a change of 2.7% among films, against a bar of 2% and 22% for predicting no change", "least_change_taken_as_resolved": "4%"}, "mean coordination number": {"bar": "missed, with an error in a change of 13% (15% among films), against a bar of 10% and 69% for predicting no change", "least_change_taken_as_resolved": "17%"}}}, "known_limit": "In the comparison with measurements, five of nine films with much La or Zr had a calculated κ of 1.6 to 1.8 times the measured one, though two of LaLuO₃ had a third too little. So a rise in κ that comes from adding either may not be real.", "atoms_in_the_cell": {"O": 68, "Ta": 16, "Zr": 14}, "density_g_per_cm3": 7.116, "youngs_modulus_gpa": 114.615, "mean_coordination": 6.367, "mean_bond_length_angstrom": 2.06, "formation_energy_ev_per_atom": -3.31, "static_dielectric_constant": 20.011, "refractive_index": 2.196, "tauc_gap_ev": 4.764, "bulk_modulus_gpa": 113.434, "shear_modulus_gpa": 43.037, "electronic_dielectric_constant": 4.635, "hse06_gap_between_levels_at_gamma_ev": 4.655, "failures": [], "structure_from_the_learned_potential": {"cubic_cell_side_angstrom": 10.784, "positions_angstrom": {"O": [[1.821, 1.818, 1.546], [8.842, 0.952, 9.18], [6.195, 7.515, 2.662], [1.506, 4.496, 2.083], [8.679, 8.583, 9.228], [2.6, 10.281, 0.213], [3.776, 3.612, 2.539], [9.802, 8.594, 6.738], [1.011, 0.118, 7.853], [2.694, 6.05, 10.107], [5.997, 9.689, 9.906], [10.242, 4.289, 5.385], [7.274, 4.186, 7.071], [1.354, 1.353, 4.547], [6.846, 5.211, 3.976], [2.097, 6.967, 5.444], [3.87, 3.84, 10.628], [6.415, 1.726, 7.061], [8.208, 6.54, 1.007], [10.106, 4.155, 0.299], [7.174, 0.387, 3.163], [0.398, 10.398, 2.478], [7.606, 9.35, 5.104], [1.489, 8.369, 8.148], [4.624, 9.852, 4.22], [5.706, 1.483, 4.792], [3.331, 0.938, 6.314], [6.43, 7.697, 7.817], [6.821, 4.103, 9.584], [9.668, 1.325, 1.369], [3.741, 6.199, 3.339], [3.443, 9.278, 6.442], [10.49, 6.899, 4.793], [2.483, 9.155, 3.331], [7.478, 10.179, 7.501], [3.258, 7.577, 1.174], [8.34, 2.7, 4.825], [3.629, 8.728, 9.088], [5.416, 5.342, 1.186], [3.149, 5.684, 7.292], [1.94, 4.381, 4.543], [4.338, 3.862, 5.435], [3.777, 0.602, 8.889], [0.159, 6.05, 7.536], [3.443, 1.161, 3.535], [7.368, 3.707, 1.639], [4.228, 3.161, 7.993], [9.497, 0.547, 4.384], [6.362, 1.582, 9.983], [8.598, 5.956, 9.146], [5.094, 1.558, 1.385], [0.051, 3.051, 3.342], [1.473, 3.946, 8.938], [4.843, 6.844, 5.701], [0.689, 2.467, 6.774], [9.551, 3.325, 8.56], [4.936, 9.88, 1.705], [9.258, 1.368, 6.739], [8.324, 9.889, 0.584], [9.51, 8.542, 2.436], [5.154, 5.833, 8.739], [9.303, 5.074, 3.063], [0.337, 9.279, 0.108], [0.203, 6.834, 10.386], [1.055, 9.502, 5.313], [7.994, 6.475, 6.468], [0.966, 6.79, 2.625], [0.527, 1.387, 10.005]], "Ta": [[0.947, 0.335, 0.749], [3.475, 5.632, 5.173], [3.208, 4.55, 8.91], [6.928, 5.87, 2.204], [7.759, 10.163, 9.536], [0.325, 5.288, 3.692], [2.723, 10.167, 7.956], [10.41, 2.227, 5.189], [7.052, 5.74, 8.197], [2.639, 10.46, 4.792], [2.204, 2.792, 3.111], [5.256, 0.521, 3.057], [0.624, 7.523, 6.629], [10.596, 1.642, 8.247], [7.957, 8.49, 6.683], [4.677, 2.278, 6.383]], "Zr": [[9.412, 7.966, 0.321], [4.406, 7.4, 7.6], [10.505, 5.056, 9.351], [5.793, 3.306, 0.42], [0.484, 8.48, 3.514], [7.625, 0.727, 5.427], [7.569, 2.553, 8.535], [9.029, 10.555, 2.485], [8.25, 4.723, 5.249], [3.237, 5.357, 1.371], [4.316, 8.219, 2.814], [1.991, 8.05, 10.359], [4.674, 0.138, 10.641], [9.368, 3.296, 1.783]]}}, "structure_relaxed_by_dft": {"cubic_cell_side_angstrom": 10.707, "positions_angstrom": {"O": [[2.176, 1.317, 1.667], [9.017, 1.137, 9.17], [6.021, 7.447, 2.726], [1.666, 4.374, 2.028], [8.399, 8.883, 9.028], [2.408, 9.872, 0.362], [3.945, 3.511, 2.013], [9.759, 8.37, 7.001], [1.084, 0.057, 8.002], [2.213, 5.758, 9.912], [5.869, 9.803, 9.867], [10.502, 4.185, 5.369], [7.596, 4.412, 7.092], [1.555, 1.017, 4.399], [7.031, 5.262, 4.026], [1.64, 6.352, 5.062], [3.948, 3.871, 10.253], [6.416, 2.163, 6.871], [8.158, 6.45, 1.16], [10.024, 4.12, 0.376], [7.126, 0.506, 3.011], [0.303, 10.077, 2.49], [7.78, 9.405, 5.333], [1.717, 7.674, 8.004], [4.26, 9.86, 4.14], [5.841, 0.912, 4.98], [3.408, 0.898, 6.32], [6.086, 7.828, 7.759], [6.703, 4.18, 9.436], [9.741, 1.261, 1.44], [3.652, 6.011, 3.161], [3.236, 9.229, 6.495], [10.01, 6.686, 4.838], [2.25, 8.799, 3.396], [7.323, 10.496, 7.53], [3.219, 7.428, 0.981], [8.528, 2.804, 4.741], [3.512, 9.016, 9.016], [5.397, 5.348, 1.041], [3.022, 5.594, 7.005], [2.265, 3.997, 4.457], [4.78, 4.085, 5.27], [3.66, 1.02, 9.188], [10.501, 5.81, 7.567], [4.022, 1.877, 3.895], [7.275, 3.673, 1.681], [4.042, 3.091, 7.55], [9.527, 0.536, 4.407], [6.65, 1.686, 9.901], [8.126, 6.462, 9.319], [5.096, 1.394, 1.312], [0.311, 2.883, 3.268], [1.469, 3.578, 8.736], [4.407, 7.138, 5.446], [0.93, 2.215, 6.634], [9.653, 3.499, 8.572], [4.88, 9.714, 1.828], [9.307, 1.609, 6.81], [8.194, 9.914, 0.579], [9.192, 8.414, 2.425], [4.854, 5.831, 8.559], [9.47, 4.886, 3.109], [0.116, 9.294, 10.62], [0.002, 6.899, 10.309], [0.886, 9.037, 5.394], [7.739, 6.676, 6.49], [0.801, 6.622, 2.526], [0.714, 1.467, 10.076]], "Ta": [[0.782, 0.224, 0.808], [3.507, 5.504, 5.026], [3.221, 4.384, 8.57], [6.817, 5.836, 2.239], [7.575, 10.566, 9.572], [0.593, 5.082, 3.703], [2.89, 10.586, 7.938], [10.476, 2.179, 5.109], [6.84, 5.854, 8.2], [2.418, 10.085, 4.872], [2.464, 2.698, 2.904], [5.258, 0.508, 3.073], [0.47, 7.215, 6.6], [0.041, 1.901, 8.324], [7.867, 8.579, 7.01], [4.757, 2.28, 5.906]], "Zr": [[9.029, 7.93, 0.091], [4.059, 7.508, 7.454], [0.092, 5.019, 9.473], [5.726, 3.238, 0.429], [0.199, 8.175, 3.508], [7.781, 0.782, 5.606], [7.704, 2.75, 8.382], [8.909, 10.405, 2.52], [8.539, 5.016, 5.271], [3.263, 5.307, 1.083], [4.107, 8.065, 2.824], [1.8, 8.018, 10.164], [4.33, 10.581, 0.025], [9.278, 3.251, 1.889]]}}, "run_times": ["melt and quench on the learned potential PET-MAD-S 1.6 (with VASP's single points, to correct its pressure), 2 runs (102 atoms): 3,907 to 4,994 s each on 4 vCPUs (AMD EPYC, Intel Xeon).", "r²SCAN+rVV10 relaxation in VASP, 6 runs (98 to 102 atoms): 321 to 2,606 s each on 16 vCPUs (AMD EPYC, Intel Xeon).", "r²SCAN response to a field in VASP, 4 runs (98 to 102 atoms): 997 to 2,862 s each on 16 vCPUs (AMD EPYC, Intel Xeon).", "r²SCAN+rVV10 force constants in VASP, 4 runs (98 to 102 atoms): 466 to 804 s each on 16 vCPUs (AMD EPYC).", "r²SCAN+rVV10 elastic constants in VASP, 6 runs (98 to 102 atoms): 708 to 1,314 s each on 16 vCPUs (AMD EPYC, Intel Xeon).", "HSE06 levels in VASP, 4 runs (98 to 102 atoms): 183 to 381 s each on 16 vCPUs (AMD EPYC, Intel Xeon).", "r²SCAN optical spectrum in VASP, 4 runs (98 to 102 atoms): 472 to 1,409 s each on 16 vCPUs (AMD EPYC, Intel Xeon).", "melt and quench on the learned potential PET-MAD-S 1.6, 4 runs (98 to 102 atoms): 4,471 to 7,698 s each on 4 vCPUs (AMD EPYC, Intel Xeon)."]}